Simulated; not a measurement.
{"formula": "CoFeF4", "space_group": "P2_1/c", "property": "effective masses", "method": {"name": "r²SCAN+U without spin–orbit coupling or phonons, as the bare bands' conductivity masses, averaged over each edge's carriers at 300 K", "program": "The DFT code and BoltzTraP2 26.3.1"}, "notes": ["A carrier's mass is the harmonic mean over directions.", "The distance to the next band is the least at one k-point, among the states within 0.1 eV of the edge.", "The moments are held in their order, which a real crystal may have lost at 300 K. Another order, even of nearly the same energy, can halve or double a heavy mass.", "Values are capped at 50 mₑ. A heavier mass is only rough, and the interpolation's noise can make it far too light.", "These masses can depend strongly on the U, and with the same U two codes differed by a quarter in one of our tests. Real carriers in such a crystal may hop as small polarons, which are left out.", "Coordinates of k are in the reciprocal axes of the conventional cell.", "The remaining notes are on the crystal's structure and ground state.", "In our tests on five chlorides and bromides, the gap in r²SCAN with a U was up to 1.5 eV too narrow. We have tested no fluoride, whose gap may be several eV too narrow.", "r²SCAN+U can choose the wrong magnetic order, or give one to a crystal that really has none."], "caution": "Some of these results are doubtful; see the notes after them.", "structure": {"cell": {"a": 5.72, "b": 4.688, "c": 5.713, "beta": 110.66}, "sites": [["Co", "2a", 0, 0, 0], ["Fe", "2d", 0.5, 0, 0.5], ["F", "4e", 0.1479, 0.2001, 0.3403], ["F", "4e", 0.3452, 0.6956, 0.643]], "relaxed_in": "r²SCAN+U (U = 2.3 eV on Co and 2.5 eV on Fe)", "starting_structure": "a calculated one from the Alexandria database"}, "values": {"electron_mass_mₑ": "over 50", "electron_masses_by_direction_mₑ": {"along b": "over 50", "at 13° from [101]": "over 50", "at 13° from [10−1]": "over 50"}, "electron_density_of_states_mass_mₑ": 36, "effective_density_of_conduction_states_at_300_K_per_cm3": 5.4e+21, "conduction_bottom_at": "zone-boundary point k = (0, 0.5, 0)", "distance_to_the_next_conduction_band_of_its_spin_eV": 0.24, "hole_mass_mₑ": "over 50", "hole_masses_by_direction_mₑ": {"along [101]": 36, "along b": "over 50", "along [10−1]": "over 50"}, "hole_density_of_states_mass_mₑ": 34, "effective_density_of_valence_states_at_300_K_per_cm3": 5.1e+21, "valence_top_at": "zone-boundary point k = (0, 0.5, 0.5)", "distance_to_the_next_valence_band_of_its_spin_eV": 1.07}, "ground_state": {"method": "r²SCAN+U", "program": "dft", "energy_above_hull_meV_per_atom": 1, "magnetic_order": "antiferromagnetic"}, "notes_on_the_results": {"notes": ["Electrons, whose edge lies at the zone-boundary point k = (0, 0.5, 0): 210 mₑ along b, 230 at 13° from [101] and 410 at 13° from [10−1], with a harmonic mean of 260. Their density-of-states mass, with all bands and valleys, is 36.0 mₑ. At the edge's own wavevector, the next band of its spin lies 0.86 eV higher. Among the states within 0.1 eV of the edge, that vertical distance falls to about 0.24 eV.", "Holes, whose edge lies at the zone-boundary point k = (0, 0.5, 0.5): 36.4 mₑ along [101], 100 along b and 250 along [10−1], with a harmonic mean of 72. Their density-of-states mass, with all bands and valleys, is 34.4 mₑ. At the edge's own wavevector, the next band of its spin lies 1.27 eV lower. Among the states within 0.1 eV of the edge, that vertical distance falls to about 1.07 eV."], "on_the_method": {"known_error": "We have no test on magnets or on bands as narrow as its electrons' and holes', whose masses depend strongly on the functional and the U, and whose real carriers often hop as small polarons."}}, "run_times": {"this_property": ["r²SCAN+U single point with band energies, 6 runs (12 atoms, 256 k-points, spin-polarised): from 17 s (bands at 103 k-points) to 30 s (bands at 320 k-points) on 16 vCPUs (AMD EPYC), summing to 2.2 min.", "BoltzTraP2, band interpolation and Boltzmann transport (12 atoms, 6 bands, 246 irreducible k-points): 10 s on 4 vCPUs (AMD EPYC).", "Together these used 37 vCPU-minutes."]}}